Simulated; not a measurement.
{"formula": "Ba2TcF8", "space_group": "C2/m", "property": "Bader charges", "method": {"name": "r²SCAN, with Bader's analysis of the density", "program": "our DFT code", "known_error": "In our tests on over 100 crystals, our DFT code's and VASP's mean charges of an element differed by 0.01 e in the median, and by about 0.3 e at most, in perchlorates, where our DFT code's match a calculation with all the electrons."}, "notes": ["Sites are numbered by element in the order of the structure's list, and are given only where an element's atoms differ by 0.05 e or more.", "A Bader charge is not an oxidation state: in a salt it's usually smaller, and in an alloy it also counts how the atoms share the space.", "Our own script averages the atoms' charges, and gives any maximum of the density on a bond between two like atoms of a non-metal or metalloid to those atoms.", "The remaining notes are on the crystal's structure and ground state.", "r²SCAN can choose the wrong magnetic order, or give one to a crystal that really has none."], "caution": "The crystal's structure or ground state is in some doubt; see the notes after the results.", "values": {"mean_charges_e": {"Ba": 1.75, "Tc": 2.44, "F": -0.74}, "charges_of_unlike_sites_e": {"F1": -0.69, "F2": -0.85, "F3": -0.72}, "mean_basin_volumes_Å3": {"Ba": 24.6, "Tc": 10.5, "F": 16.5}}, "structure": {"cell": {"a": 10.686, "b": 8.011, "c": 4.938, "beta": 109.44}, "sites": [["Ba", "4i", 0.3354, 0, 0.6398], ["Tc", "2a", 0, 0, 0], ["F", "4i", 0.1118, 0, 0.7657], ["F", "4i", 0.4108, 0, 0.1925], ["F", "8j", 0.1179, 0.1689, 0.2412]], "relaxed_in": "r²SCAN", "starting_structure": "a calculated one from the Alexandria database"}, "ground_state": {"method": "r²SCAN", "program": "our DFT code", "energy_above_hull_meV_per_atom": 44, "magnetic_order": "ferromagnetic", "kind_of_order_is_decided_in_this_method": false}, "notes_on_the_results": {"notes": ["The basins leave out 4% of the cell, where the density is under 0.001 electrons per bohr³.", "The remaining notes are on the crystal's structure and ground state.", "The magnetic order is undecided, since the lowest states are too close to rank with confidence.", "Without a U, the gap in r²SCAN of a compound with moments on an open d shell can be several times too narrow."]}, "run_times": {"this_property": ["Our DFT code, r²SCAN single point with Bader charges (11 atoms, 256 k-points, spin-polarised): 22 s on 16 vCPUs (Intel Xeon)."]}}